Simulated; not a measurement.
{"formula": "RbKNaBP2", "space_group": "C2/m", "property": "spin–orbit splittings at the band edges", "method": {"name": "r²SCAN with spin–orbit coupling", "program": "dft", "known_error": "In our tests on 11 semiconductors with no atom heavier than tellurium, r²SCAN's split-off energies were typically 5% under the measured ones (in Carrier and Wei, arXiv:cond-mat/0403409), while its gaps are usually too narrow, and its spin splittings have had only one test against measurement (Sakano et al., arXiv:1205.3005)."}, "notes": ["The bands, and so the gap, were made self-consistent with spin–orbit coupling, with no atom moved.", "The crystal has an inversion, which with time reversal keeps every level twofold, so no band's spins are split.", "Coordinates of k are in the reciprocal axes of the conventional cell.", "The remaining notes are on the crystal's structure and ground state.", "The gap in r²SCAN+rVV10 is typically 20 to 30% too narrow, by our tests."], "structure": {"cell": {"a": 12.359, "b": 5.107, "c": 11.947, "beta": 119.1}, "sites": [["Rb", "4i", 0.1635, 0, 0.6818], ["K", "4i", 0.4167, 0, 0.0927], ["Na", "4i", 0.1649, 0, 0.3671], ["B", "2a", 0, 0, 0], ["B", "2d", 0, 0.5, 0.5], ["P", "4i", 0.1571, 0, 0.1218], ["P", "4i", 0.4185, 0, 0.5877]], "relaxed_in": "r²SCAN+rVV10", "starting_structure": "a calculated one from the Open Quantum Materials Database"}, "values": {"r²SCAN_gap_without_the_coupling_eV": 2.19, "r²SCAN_gap_with_the_coupling_eV": 2.19, "valence_top_at": "zone-boundary point k = (1, 0, 0)", "conduction_bottom_at": "zone-boundary point k = (0.5, 0.5, 0)", "valence_spin_splitting_meV": 0, "valence_spin_splitting_coefficient_α_eV_Å": 0, "conduction_spin_splitting_meV": 0, "conduction_spin_splitting_coefficient_α_eV_Å": 0}, "ground_state": {"method": "r²SCAN+rVV10", "program": "dft", "energy_above_hull_meV_per_atom": 0, "magnetic_order": "none"}, "notes_on_the_results": {"notes": ["Without the coupling, neither edge is a threefold level that lies clear of the other bands, so no split-off energy is given."]}, "run_times": {"this_property": ["r²SCAN single point, 2 runs (12 atoms): 10 s (30 k-points) and 10 s (144 k-points) on 4 vCPUs.", "r²SCAN single point with band energies (12 atoms, 30 k-points, bands at 52 k-points): 7 s on 16 vCPUs (Intel Xeon).", "r²SCAN single point with band energies, 2 runs (12 atoms, 30 k-points): 4 s (bands at 10 k-points) and 6 s (bands at 35 k-points) on 4 vCPUs (AMD EPYC).", "r²SCAN+SOC single point with band energies (12 atoms, 30 k-points, with a search for the band edges over many further k-points): 13 s on 16 vCPUs (Intel Xeon).", "Together these used 7.3 vCPU-minutes."]}}